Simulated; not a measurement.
{"formula": "CaTaRh2", "space_group": "P4/mmm", "property": "surface energy and work function", "of": {"face": "(1 0 2)", "termination": "Rh, with CaTa at 0.25 Å beneath it as cut"}, "method": {"name": "r²SCAN on a slab", "program": "dft", "known_error": "In our r²SCAN tests, work functions were 0.2 eV too low on average and up to 0.7 (37 faces of 16 crystals), and five elements' mean surface energies within 21% of measurement; compounds' are untested."}, "notes": ["The surface stress is rough: in our test on one face of a metal, it went from 0.8 to 1.9 N/m with the mesh and the thickness.", "The slab is bare and stoichiometric. A learned potential (PET-OMat) chose its cut and starting positions, from which r²SCAN relaxed it. A reconstruction may have been missed, and no other thickness was tried.", "The values leave out spin–orbit coupling."], "structure": {"cell": {"a": 3.157, "c": 7.345}, "sites": [["Ca", "1a", 0, 0, 0], ["Ta", "1b", 0, 0, 0.5], ["Rh", "2h", 0.5, 0.5, 0.3012]], "relaxed_in": "r²SCAN", "starting_structure": "a calculated one from the Alexandria database", "slab": {"atoms": 28, "thickness_A": 16.8, "surface_cell": {"a": 3.16, "b": 9.69, "gamma": 90.0}}}, "values": {"surface_energy_J_per_m2": 1.54, "work_function_eV": 3.9, "tensile_surface_stress_averaged_over_directions_N_per_m": 1.2, "outer_atoms_move_out_from_slab_middle_A": {"Rh": -0.23}}, "ground_state": {"method": "r²SCAN", "program": "dft", "energy_above_hull_meV_per_atom": 0, "magnetic_order": "none"}, "notes_on_the_results": {"notes": ["The cut breaks 13.1 Ca–Rh (3.14 Å), 13.1 Ta–Rh (2.67 Å), 9.8 Rh–Rh (2.92 to 3.16 Å), 3.3 Ca–Ca (3.16 Å) and 3.3 Ta–Ta (3.16 Å) bonds per nm², for the two new faces together."]}, "run_times": {"this_property": ["The learned potential PET-OMat, first guess at the structure, which DFT may not use (4 atoms): 11 s on 4 vCPUs (AMD EPYC).", "The learned potential PET-OMat, screening and relaxations of candidate slabs, 3 runs (at most 112 atoms): from 28 s (1 face) to 1.8 min (13 faces) on 16 vCPUs, summing to 2.7 min.", "r²SCAN relaxation in a fixed cell (16 atoms, 81 k-points, cell with vacuum, 5 steps): 56 s on 4 vCPUs (Intel Xeon 6975P-C).", "r²SCAN relaxation in a fixed cell, 3 runs (cell with vacuum): from 31 s (20 atoms, 60 k-points, 5 steps) to 70 s (28 atoms, 48 k-points, 5 steps) on 16 vCPUs (Intel Xeon), summing to 2.5 min.", "r²SCAN single point, 4 runs: from 33 s (8 atoms, 1,521 k-points) to 50 s (4 atoms, 3,024 k-points) on 4 vCPUs (Intel Xeon), summing to 2.7 min.", "r²SCAN single point, 3 runs (cell with vacuum): from 43 s (20 atoms, 144 k-points) to 2.3 min (28 atoms, 108 k-points) on 16 vCPUs (Intel Xeon), summing to 3.9 min.", "Together these used 2.7 vCPU-hours.", "These runs were for 4 cuts of its faces together."]}}